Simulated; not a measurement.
{"formula": "HfAs2", "space_group": "P4/nmm", "property": "electric field gradients and quadrupole couplings", "method": {"name": "r²SCAN", "program": "dft", "known_error": "In our tests on 74 crystals, 83 quadrupole couplings of various elements lay typically 10% from the measured ones, and within 25% four times in five, though small ones can be far off."}, "notes": ["Spin–orbit coupling is left out, which can move the gradients at and beside Hf. In our tests it moved some heavy elements' by next to nothing, and Bi's in Bi₂Se₃ by over half."], "caution": "Some of these results are doubtful; see the notes after them.", "values": {"sites": null}, "structure": {"origin_choice": 2, "cell": {"a": 3.743, "c": 8.082}, "sites": [["Hf", "2c", 0.25, 0.25, 0.2696], ["As", "2a", 0.75, 0.25, 0], ["As", "2c", 0.25, 0.25, 0.6178]], "relaxed_in": "r²SCAN", "starting_structure": "a calculated one from the Alexandria database"}, "ground_state": {"method": "r²SCAN", "program": "dft", "energy_above_hull_meV_per_atom": 21, "magnetic_order": "none"}, "notes_on_the_results": {"notes": ["The gradients are for atoms at rest. Vzz is the tensor's principal value of largest size, in 10²¹ V/m², and η its asymmetry. C_Q is the size of eQVzz/h, for ⁷⁵As, which has spin 3/2 and Q = +311 mb (Stone, IAEA, INDC(NDS)-0833, 2021). A site's number counts its element's sites in the structure's order. None is given as a value, since a gradient at As didn't settle.", "At As1, Vzz = −21.0 along c and η = 0, so ⁷⁵As has C_Q = 158 MHz and its NQR line at 79.0 MHz.", "The gradient at As2 didn't settle, since its Vzz of about +0.23 changes by 0.11 on a coarser mesh of k-points.", "By Löwdin's projections, As1's p orbital along the axis of Vzz holds 1.36 electrons, and the two across it 1.04 each on average. These counts move charge from anions to cations, so they compare only between sites with like neighbours, and to about 0.03 electron. In our tests such counts followed large changes of a gradient, but not always those of about 10%.", "Vzz at other sites: Hf −1.70.", "At another element's site that isn't called unsure, a coarser mesh of k-points may change the gradient by up to a quarter, or by 0.04 × 10²¹ V/m² where it is small.", "The remaining notes are on the crystal's structure and ground state.", "The crystal lies 21 meV per atom above another structure of this formula, one from the Materials Project in space group Pnma."]}, "run_times": {"this_property": ["r²SCAN single point with electric field gradients (6 atoms, 3,388 k-points): 13 s on 16 vCPUs (AMD EPYC).", "r²SCAN single point with electric field gradients (6 atoms, 1,620 k-points): 21 s on 4 vCPUs (AMD EPYC).", "r²SCAN single point (6 atoms, 768 k-points): 21 s on 4 vCPUs (AMD EPYC).", "Together these used 6.3 vCPU-minutes."]}}